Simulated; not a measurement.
{"formula": "Cs3GaSe3", "space_group": "C2/m", "property": "relaxed structure and formation energy", "method": {"name": "r²SCAN+rVV10", "program": "dft"}, "notes": ["A learned potential took the relaxation's first steps, and DFT finished it. No distortion of lower symmetry was looked for, except any that an order of spins or orbitals brings, so the crystal may be unstable against one.", "The hull is built from a list of measured and predicted phases of these elements, in the same method. Most of those were relaxed by a learned potential and then loosely by DFT, which in a few left the potential's cell as it was.", "A label such as Cs1 counts that element's sites, in the structure's order.", "The formation energy is relative to bcc Cs, α-Ga and trigonal Se.", "The gap in r²SCAN+rVV10 is typically 20 to 30% too narrow, by our tests."], "values": {"formation_energy_eV_per_atom": -1.304, "energy_above_hull_meV_per_atom": 8, "cohesive_energy_eV_per_atom": 3.23, "band_gap_eV": 2.62, "gap_is_direct": true, "least_direct_gap_eV": 2.62, "density_g_per_cm3": 4.4, "volume_Å3_per_atom": 38.0, "magnetic_order": "none", "dimensions_of_bonding": 3, "is_polar": false, "nearest_neighbours_Å": {"Ga–Se": 2.38, "Cs–Se": 3.49}, "neighbours": {"Cs1": "6 Se (2 at 3.49, 2 at 3.67 and 2 at 3.76 Å)", "Cs2": "6 Se (2 at 3.50, 2 at 3.74 and 2 at 4.00 Å) and 2 Ga at 3.97 Å", "Cs3": "5 Se (1 at 3.52, 2 at 3.59 and 2 at 3.65 Å)", "Ga": "4 Se (2 at 2.38, 1 at 2.49 and 1 at 2.50 Å) [GaSe₄ tetrahedron, angles 92 to 114°]", "Se1": "2 Ga at 2.49 and 2.50 Å (88° apart) and 5 Cs (1 at 3.52, 2 at 3.76 and 2 at 4.00 Å)", "Se2": "1 Ga at 2.38 Å and 6 Cs at 3.49 to 3.74 Å"}, "shortest_distances_of_other_pairs_Å": {"Ga–Ga": 3.46, "Cs–Cs": 3.76}, "lowest_mixture_of_other_formulas": [{"formula": "Cs4Ga2Se5", "space_group": "P-1", "share_of_atoms": 0.524, "formation_energy_eV_per_atom": -1.261, "structure_is_from": "the Materials Project"}, {"formula": "Cs5GaSe4", "space_group": "Pbca", "share_of_atoms": 0.476, "formation_energy_eV_per_atom": -1.327, "structure_is_by_analogy": true}], "energy_above_that_mixture_meV_per_atom": -12}, "structure": {"cell": {"a": 9.434, "b": 13.613, "c": 8.57, "beta": 104.81}, "sites": [["Cs", "4g", 0, 0.1714, 0], ["Cs", "4h", 0, 0.2627, 0.5], ["Cs", "4i", 0.387, 0, 0.1515], ["Ga", "4i", 0.1595, 0, 0.654], ["Se", "4i", 0.1069, 0, 0.3546], ["Se", "8j", 0.2163, 0.3569, 0.221]], "relaxed_in": "r²SCAN+rVV10", "before_relaxation": {"source": "a calculated one from the Open Quantum Materials Database", "space_group": "C2/m", "cell": {"a": 9.652, "b": 14.404, "c": 8.544, "beta": 104.11}, "sites": [["Cs", "4g", 0, 0.1794, 0], ["Cs", "4h", 0, 0.2483, 0.5], ["Cs", "4i", 0.3874, 0, 0.1553], ["Ga", "4i", 0.1617, 0, 0.6498], ["Se", "4i", 0.0982, 0, 0.3448], ["Se", "8j", 0.213, 0.3629, 0.2262]]}}, "notes_on_the_results": {"notes": ["Through its 4 Se, Ga shares an edge with 1 Ga. That count leaves out Cs.", "The crystal lies 8 meV per atom above another structure of this formula, one from the Materials Project in space group P2_1/c. That structure has a formation energy of −1.312 eV per atom and 37.1 Å³ per atom, and is listed with 28 atoms in its primitive cell. On its own mesh of k-points, that structure's gap is 2.8 eV in r²SCAN+rVV10. The Materials Project or the COD lists a sample in that space group.", "No moments survive from a start with parallel spins.", "The band gap is direct, at Γ."], "on_the_method": {"known_error": "On compounds with a large volume per atom in our tests, it missed measured formation enthalpies by 0.06 eV per atom and volumes by 1.7% on average. Its competing phases and elements may have used any of our builds. Put on one zero, their energies agreed within 0.13 meV per atom in nine of ten, but about one magnetic run in fifty ended in another state."}}, "run_times": {"relaxation_and_ground_state": ["The learned potential PET-MAD, first guess at the structure, which DFT may not use (14 atoms): 8 s on 4 vCPUs (Intel Xeon).", "r²SCAN+rVV10 single point (14 atoms, 16 k-points, spin-polarised): 32 s on 4 vCPUs (Intel Xeon).", "r²SCAN+rVV10 relaxation, 2 runs (14 atoms): 16 s (84 k-points, 2 steps) and 21 s (16 k-points, 7 steps) on 16 vCPUs (Intel Xeon).", "r²SCAN+rVV10 single point with band energies, 2 runs (14 atoms, 24 k-points): 12 s (bands at 15 k-points) and 32 s (bands at 75 k-points) on 16 vCPUs (Intel Xeon).", "Together these used 24 vCPU-minutes."]}}